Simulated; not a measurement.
{"formula": "LaPu2N4", "space_group": "Cmc2_1", "property": "Bader charges", "method": {"name": "r²SCAN, with Bader's analysis of the density", "program": "our DFT code", "known_error": "In our tests on over 100 crystals, our DFT code's and VASP's mean charges of an element differed by 0.01 e in the median, and by about 0.3 e at most, in perchlorates, where our DFT code's match a calculation with all the electrons."}, "notes": ["Sites are numbered by element in the order of the structure's list, and are given only where an element's atoms differ by 0.05 e or more.", "A Bader charge is not an oxidation state: in a salt it's usually smaller, and in an alloy it also counts how the atoms share the space.", "Our own script averages the atoms' charges, and gives any maximum of the density on a bond between two like atoms of a non-metal or metalloid to those atoms.", "The values leave out spin–orbit coupling.", "The remaining notes are on the crystal's structure and ground state.", "A partly filled 5f shell has several states in r²SCAN, and a calculation can end in one that is up to 0.1 eV per atom above the lowest, with another gap and another ranking of the magnetic orders. An order of the 5f electrons can distort a crystal far more here than it really does: in our tests it strained a cubic one by 3.5%.", "r²SCAN puts the filled 5f levels of plutonium too high and the empty ones too low, so the real gap may be much wider than r²SCAN's.", "The ground state's two gaps alone don't show whether spin–orbit coupling has inverted the bands.", "r²SCAN can choose the wrong magnetic order, or give one to a crystal that really has none."], "caution": "The crystal's structure or ground state is in some doubt; see the notes after the results.", "values": {"mean_charges_e": {"La": 1.91, "Pu": 2.05, "N": -1.5}, "charges_of_unlike_sites_e": {"N1": -1.6, "N2": -1.52, "N3": -1.43, "N4": -1.47}, "mean_basin_volumes_Å3": {"La": 18.8, "Pu": 16.5, "N": 14.0}}, "structure": {"cell": {"a": 3.499, "b": 11.52, "c": 10.689}, "sites": [["La", "4a", 0, 0.1052, 0], ["Pu", "4a", 0, 0.3663, 0.1772], ["Pu", "4a", 0, 0.3667, 0.8141], ["N", "4a", 0, 0.0117, 0.2498], ["N", "4a", 0, 0.2681, 0.6367], ["N", "4a", 0, 0.2839, 0.3438], ["N", "4a", 0, 0.4498, 0.0082]], "relaxed_in": "r²SCAN", "starting_structure": "a calculated one from the Alexandria database"}, "ground_state": {"method": "r²SCAN", "program": "our DFT code", "energy_above_hull_meV_per_atom": 0, "magnetic_order": "ferromagnetic"}, "notes_on_the_results": {"notes": ["The remaining notes are on the crystal's structure and ground state.", "The crystal's relaxation began in space group Cmcm with 14 atoms in the primitive cell, and didn't keep that symmetry.", "The ground state's moments on plutonium are the spins alone, without the orbital moments that spin–orbit coupling brings. The real moments on plutonium, and their order, may be quite different, or they may vanish."]}, "run_times": {"this_property": ["Our DFT code, r²SCAN single point with Bader charges (14 atoms, 192 k-points, spin-polarised): 99 s on 16 vCPUs (Intel Xeon)."]}}